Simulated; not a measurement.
{"formula": "Sr2Ti7O16", "space_group": "R-3", "property": "Seebeck coefficient against doping and temperature", "of": {"carriers": "electrons"}, "method": {"name": "Boltzmann equation at a constant relaxation time, on r²SCAN's bands with spin–orbit coupling", "program": "The DFT code and BoltzTraP2 26.3.1", "known_error": "In our only tests with gaps over 1 eV in r²SCAN, on three oxides and TiCoSb, whose gaps reach 2.2 eV, it fell short of all 14 measured coefficients, typically by a third. Our checks add no k-points between the lines that a note describes, so a value can occasionally be off by several times what they show, above all where many bands cross near an edge, as in a supercell."}, "notes": ["Each mass is that of one parabolic band with as many electrons and the same conductivity or Seebeck coefficient.", "The values without an axis are for grains of all orientations side by side.", "While one sign of carrier conducts, the coefficient depends on how the relaxation time changes with energy, and not on its length. The second set of values has scattering in proportion to the density of states, which in doped crystals missed measurements by more, nearly always falling short, and sometimes had the wrong sign.", "Doping only moves the Fermi level in the static crystal's bands, which is crude at 10²¹ per cm³. Phonon drag and polarons are left out, and whether the crystal can be so doped or so heated isn't calculated.", "The remaining notes are on the crystal's structure and ground state.", "The gap in r²SCAN is typically 20 to 30% too narrow, by our tests."], "caution": "Some of these results are doubtful; see the notes after them.", "values": {"net_doping_per_cm3": [1e+18, 1e+19, 1e+20, 1e+21], "seebeck_coefficient_microvolt_per_K": {"300 K": [-824, -625, -427, -229], "600 K": [-868, -669, -471, -271], "900 K": [-888, -689, -491, -291]}, "seebeck_coefficient_with_scattering_by_density_of_states_microvolt_per_K": {"300 K": [-835, -636, -438, -245], "600 K": [-879, -681, -482, -282], "900 K": [-894, -696, -497, -297]}, "seebeck_coefficient_by_axis_microvolt_per_K": {"a": {"300 K": [-813, -615, -417, -221], "600 K": [-864, -666, -467, -268], "900 K": [-886, -688, -489, -290]}, "c": {"300 K": [-830, -632, -433, -234], "600 K": [-870, -672, -473, -273], "900 K": [-889, -690, -492, -292]}}, "conductivity_over_relaxation_time_1e18_per_ohm_m_s": {"300 K": [0.004, 0.04, 0.39, 3.8], "600 K": [0.0035, 0.035, 0.35, 3.5], "900 K": [0.0032, 0.032, 0.32, 3.2]}, "conductivity_over_relaxation_time_by_axis_1e18_per_ohm_m_s": {"a": {"300 K": [0.0024, 0.024, 0.23, 2.2], "600 K": [0.002, 0.02, 0.2, 2.0], "900 K": [0.0018, 0.018, 0.18, 1.8]}, "c": {"300 K": [0.0072, 0.072, 0.72, 7.0], "600 K": [0.0066, 0.066, 0.66, 6.6], "900 K": [0.0061, 0.061, 0.61, 6.0]}}, "fermi_level_above_the_conduction_band_bottom_eV": {"300 K": [-0.2, -0.14, -0.08, -0.01], "600 K": [-0.43, -0.31, -0.19, -0.06], "900 K": [-0.67, -0.49, -0.31, -0.13]}, "conductivity_mass_in_electron_masses": {"300 K": [7.1, 7.1, 7.1, 7.4], "600 K": [8.0, 8.0, 8.0, 8.1], "900 K": [8.8, 8.8, 8.8, 8.9]}, "seebeck_mass_in_electron_masses": {"300 K": [13, 13, 13, 12], "600 K": [9.1, 9.1, 9.0, 8.7], "900 K": [7.1, 7.1, 7.0, 6.8]}, "highest_power_factor_over_relaxation_time_1e10_W_per_m_K2_s": {"300 K": 20, "600 K": 26, "900 K": 27}, "doping_at_that_power_factor_per_cm3": {"300 K": 1e+21, "600 K": 1e+21, "900 K": 1e+21}, "seebeck_coefficient_at_that_power_factor_microvolt_per_K": {"300 K": -229, "600 K": -271, "900 K": -291}, "gap_of_these_bands_eV": 2.97}, "structure": {"cell": {"a": 6.094, "c": 25.025}, "sites": [["Sr", "6c", 0, 0, 0.3333], ["Ti", "3a", 0, 0, 0], ["Ti", "18f", 0.0007, 0.3731, 0.8831], ["O", "6c", 0, 0, 0.2323], ["O", "6c", 0, 0, 0.4322], ["O", "18f", 0.0059, 0.2699, 0.9551], ["O", "18f", 0.0171, 0.2837, 0.1373]], "relaxed_in": "r²SCAN", "starting_structure": "a guess, made by putting other elements into a known structure and scaling its cell"}, "ground_state": {"method": "r²SCAN", "program": "dft", "energy_above_hull_meV_per_atom": 69, "magnetic_order": "none"}, "notes_on_the_results": {"notes": ["The electrons are so heavy that they may hop rather than move in bands, which the calculation assumes.", "The bands have a gap of 2.97 eV, against a gap of 2.97 eV without spin–orbit coupling.", "Within 0.3 eV of their bottom, the conduction bands have minima at the zone-boundary point k = (0, 0.5, 1) (3 valleys) and at a point near k = (0.31, −0.1, 1.36) (6 valleys, 0.14 eV higher). Here k is in the reciprocal axes of the conventional cell. Valleys with a barrier of under 15 meV between them count as one. Where two bands cross, the interpolation can make the crossing look like a valley.", "The sums count the calculated bands' states within 1.2 eV of the band edges, with BoltzTraP2's limit on the Fermi function's argument (fd._FD_XMAX) set to 60. For the second set, our script finds the mean squared velocity at each energy in bins of 0.005 meV, on up to eight randomly shifted k-meshes.", "BoltzTraP2 interpolated the bands from 505 k-points that symmetry leaves distinct, and misses further points near the edges by about 1 meV. The crystal's lattice planes lie up to 8.3 Å apart, so each k-point near a band edge was put on a line of 16 across the zone, at right angles to those planes. As a check, the sums were repeated with lines of half as many, and with a Fourier series that is smoother from one line to the next, each time with other random shifts. That changes the given tables of Seebeck coefficients and conductivities by 3% or less, with a coefficient's size taken as at least 86 μV/K and at most 500.", "The highest power factor is sought among the dopings of 10¹⁷ to 10²¹ per cm³ that give the coefficient the carriers' own sign, and leave the Fermi level within 0.5 eV of the gap. At 300, 600 and 900 K it is still rising at one of those limits."]}, "run_times": {"this_property": ["r²SCAN+SOC single point with band energies, 2 runs (25 atoms, 49 k-points): 30 s (bands at 35 k-points) and 71 s (bands at 163 k-points) on 16 vCPUs (AMD EPYC).", "r²SCAN+SOC single point with band energies, 2 runs (25 atoms, 49 k-points): 1.7 min (bands at 176 k-points) and 2.0 min (bands at 177 k-points) on 16 vCPUs (Intel Xeon).", "BoltzTraP2, band interpolation and Boltzmann transport, 3 runs (25 atoms, 27 bands): from 23 s (253 irreducible k-points) to 32 s (505 irreducible k-points) on 4 vCPUs (AMD EPYC), summing to 81 s.", "BoltzTraP2, band interpolation and search for valleys (25 atoms, 27 bands, 158 irreducible k-points): 2 s on 4 vCPUs (AMD EPYC).", "Together these used 92 vCPU-minutes."]}}